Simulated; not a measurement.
{"formula": "Mg2VI6", "space_group": "P-31m", "property": "band gap", "method": {"name": "HSE06, without phonons or spin–orbit coupling, but for the values that name the coupling", "program": "dft", "known_error": "In our tests on 44 magnetic insulators of 3d metals, HSE06 missed the measured gap, mostly an edge of absorption, by 0.7 eV on average, and was usually too wide."}, "notes": ["Whether the gap is direct is judged in the zone of the magnetic cell, which is twice as large as the crystal's primitive cell and folds its bands.", "Excitations within a partly filled d shell can absorb light far below this gap.", "That is with the moments along c, and is only an estimate, since a magnet's band edges may be other states in the two methods.", "The remaining notes are on the crystal's structure and ground state.", "r²SCAN+U+rVV10 can choose the wrong magnetic order, or give one to a crystal that really has none."], "values": {"band_gap_eV": 3.96, "gap_type": "indirect", "least_direct_gap_eV": 4.02, "band_gap_with_spin_orbit_eV": 3.93, "sizes_of_the_largest_moments_within_atomic_spheres_μB": {"V": 2.7}}, "structure": {"cell": {"a": 7.154, "c": 6.845}, "sites": [["Mg", "2c", "1/3", "2/3", 0], ["V", "1a", 0, 0, 0], ["I", "6k", 0.3286, 0, 0.2413]], "relaxed_in": "r²SCAN+U+rVV10 (U = 1 eV on V)", "starting_structure": "a guess, made by putting other elements into another crystal's structure, and relaxing or resizing it with learned potentials"}, "ground_state": {"method": "r²SCAN+U+rVV10", "program": "dft", "energy_above_hull_meV_per_atom": 0, "band_gap_eV": 3.03, "band_gap_with_spin_orbit_eV": 3.01, "magnetic_order": "antiferromagnetic"}, "notes_on_the_results": {"notes": ["The gap with spin–orbit coupling is HSE06's, less the 0.03 eV that the coupling takes from the gap in r²SCAN+U+rVV10 on this structure."]}, "run_times": {"this_property": ["HSE06 single point with band energies (18 atoms, 12 k-points, bands at 4 k-points, spin-polarised): 1.8 min on 16 vCPUs (Intel Xeon)."]}}